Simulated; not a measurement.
{"formula": "HfNiSi", "space_group": "P6_3mc", "property": "band gap", "method": {"name": "HSE06, without phonons or spin–orbit coupling, but for the values that name the coupling", "program": "dft", "known_error": "In our tests HSE06 closed several narrow gaps, of up to 0.3 eV, and an optical one of 0.75 eV. A zero can also be false where the real crystal has a lower symmetry."}, "caution": "The crystal's structure or ground state is in some doubt; see the notes after the results.", "structure": {"cell": {"a": 3.999, "c": 6.419}, "sites": [["Hf", "2a", 0, 0, 0], ["Ni", "2b", "1/3", "2/3", 0.1761], ["Si", "2b", "1/3", "2/3", 0.7675]], "relaxed_in": "r²SCAN", "starting_structure": "a calculated one from the Open Quantum Materials Database"}, "values": {"band_gap_eV": 0.0, "band_gap_with_spin_orbit_eV": 0.0}, "ground_state": {"method": "r²SCAN", "program": "dft", "energy_above_hull_meV_per_atom": 48, "band_gap_eV": 0.0, "band_gap_with_spin_orbit_eV": 0.0, "magnetic_order": "none"}, "notes_on_the_results": {"notes": ["The valence and conduction bands overlap, by at least 0.57 eV.", "When HSE06 is made self-consistent with spin–orbit coupling, any gap is still under 0.05 eV.", "The remaining notes are on the crystal's structure and ground state.", "The crystal lies 48 meV per atom above another structure of this formula, one from the Materials Project in space group Pnma."]}, "run_times": {"this_property": ["HSE06 single point with band energies (6 atoms, 245 k-points, bands at 2 k-points): 39 s on 16 vCPUs (Intel Xeon).", "HSE06+SOC single point with band energies (6 atoms, 245 k-points, bands at 1 k-point): 84 s on 16 vCPUs (AMD EPYC).", "Together these used 33 vCPU-minutes."]}}